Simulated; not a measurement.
{"formula": "PbCl2", "space_group": "Pnma", "property": "relaxed structure and ground state", "method": {"name": "vdW-DF2", "program": "VASP 6.6.1", "in_general": "The crystal is relaxed with density functional theory in VASP, a plane-wave PAW code, using vdW-DF2, a nonlocal van der Waals functional, with spin. DFT starts from a learned potential's guess (PET-MAD or PET-OMat) where that lies near the starting structure, and from the starting structure too where the guess goes far. A few collinear magnetic orders are tried wherever a moment survives, and the relaxation keeps the starting symmetry unless such an order lowers it. All this is at 0 K, for perfectly ordered crystals, without zero-point energy, spin–orbit coupling or a Hubbard U. VASP gives the energies, forces and stresses, and our own optimiser moves the atoms and the cell, with the stress corrected for the finite cutoff.", "caveats": ["Spin–orbit coupling, which is left out, may narrow this gap. In our tests on 186 insulators with lead, pooled over methods from PBE and r²SCAN to hybrids and G₀W₀, it took 0.3 eV off the gap in the median, and up to 1.4."]}, "structure": {"cell": {"a": 7.883, "b": 4.687, "c": 9.42}, "sites": [["Pb", "4c", 0.2369, 0.25, 0.0896], ["Cl", "4c", 0.015, 0.25, 0.8407], ["Cl", "4c", 0.1416, 0.25, 0.4192]], "relaxed_in": "vdW-DF2", "starting_structure": "a measured one from the Crystallography Open Database", "before_relaxation": {"space_group": "Pnma", "cell": {"a": 7.608, "b": 4.525, "c": 9.03}, "sites": [["Pb", "4c", 0.2383, 0.25, 0.0956], ["Cl", "4c", 0.0232, 0.25, 0.837], ["Cl", "4c", 0.139, 0.25, 0.4258]]}}, "values": {"volume_Å3_per_atom": 29.0, "density_g_per_cm3": 5.31, "formation_energy_eV_per_atom": -1.468, "band_gap_eV": 3.68, "least_direct_gap_eV": 3.75, "magnetic_order": "none"}, "measured": ["Measured at an unlisted temperature: a = 7.608 Å, b = 4.525 Å and c = 9.030 Å (Wyckoff, Crystal Structures, volume 1, 1963; COD 9009195). The relaxed volume is 12.0% larger. In the measured cell, the relaxed fractional coordinates put every atom within 0.08 Å of its measured place."], "notes_on_the_results": {"notes": ["Relaxed PbCl₂: space group Pnma, 12 atoms in the primitive cell, 29.00 Å³ per atom, 5.31 g/cm³", "Neighbours: Pb has 7 Cl at 2.92 to 3.19 Å. Cl1 has 3 Pb (1 at 2.92 and 2 at 3.14 Å). Cl2 has 4 Pb (2 at 3.00 and 2 at 3.19 Å).", "Formation energy: −1.468 eV per atom, from fcc Pb (space group Fm-3m) and Cl₂ molecules.", "Magnetism: no moments survive from a start with parallel spins.", "Band gap (vdW-DF2): 3.68 eV, indirect, from a point near k = (0, 0.43, 0.33) to the zone-boundary point k = (0.5, 0, 0.5). The least direct gap is 3.75 eV, at a point near k = (0.33, 0.31, 0.03). Spin–orbit coupling, which is left out, may narrow this gap. In our tests on 186 insulators with lead, pooled over methods from PBE and r²SCAN to hybrids and G₀W₀, it took 0.3 eV off the gap in the median, and up to 1.4. Here k is in the reciprocal axes of the conventional cell."]}, "run_times": {"this_calculation": ["VASP, vdW-DF2 single point (12 atoms, 16 k-points, spin-polarised, light settings): 63 s on 16 vCPUs (Intel Xeon).", "The learned potential PET-OMat, finite-difference Hessian to precondition DFT's relaxation, 2 runs (12 atoms): 8 to 10 s each on 4 vCPUs (AMD EPYC).", "VASP, vdW-DF2 relaxation, 2 runs (12 atoms): 4.5 min (16 k-points, 7 steps) and 5.0 min (60 k-points, 3 steps) on 16 vCPUs.", "VASP, vdW-DF2 single point with band energies (12 atoms, 45 k-points, bands at 221 k-points): 5.5 min on 16 vCPUs (Intel Xeon).", "Together these used 4.3 vCPU-hours."]}}